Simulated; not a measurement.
{"formula": "Y3Pt2Ge4", "space_group": "C2/m", "property": "plasma frequency and Fermi velocity", "method": {"name": "r²SCAN", "program": "The DFT code and BoltzTraP2 26.3.1", "known_error": "In our tests on 28 metals, its plasma frequencies missed the measured ones by 13% in the median and were mostly too high, most of all in the magnets Fe and FeSn, at 1.7 and 2.6 times the measured."}, "notes": ["BoltzTraP2 interpolated the bands from 853 irreducible k-points. The sums over the Fermi surface are at 300 K, without spin–orbit coupling. The plasma frequency is Drude's, unscreened. All electrons are taken to have one mean free path λ, which isn't calculated. Correlations that make electrons heavier are left out."], "structure": {"cell": {"a": 10.823, "b": 4.286, "c": 8.257, "beta": 103.12}, "sites": [["Y", "2a", 0, 0, 0], ["Y", "4i", 0.3344, 0, 0.3368], ["Pt", "4i", 0.3929, 0, 0.7204], ["Ge", "4i", 0.0546, 0, 0.3847], ["Ge", "4i", 0.2745, 0, 0.9355]], "relaxed_in": "r²SCAN", "starting_structure": "a calculated one from the Alexandria database"}, "values": {"plasma_frequency_eV": 3.07, "rms_fermi_velocity_1e5_m_per_s": 4.42, "resistivity_times_mean_free_path_1e-16_ohm_m2": 25.5, "lowest_plasma_frequency_eV": 2.62, "highest_plasma_frequency_eV": 3.65, "resistivity_times_mean_free_path_along_best_axis_1e-16_ohm_m2": 19.7, "resistivity_times_mean_free_path_along_worst_axis_1e-16_ohm_m2": 33.5}, "ground_state": {"method": "r²SCAN", "program": "dft", "energy_above_hull_meV_per_atom": 3, "magnetic_order": "none"}, "notes_on_the_results": {"notes": ["The plasma frequency is 3.65 eV at 8° from [10−1], 2.84 along b and 2.62 at 24° from [101], with a root mean square of 3.07. On their own k-mesh, these sums have 0.38 states per eV and atom at the Fermi level.", "The resistivity times λ is 19.7 × 10⁻¹⁶ Ω m² at 17° from a, 26.9 along b and 33.5 at 17° from the normal to the ab plane, with a harmonic mean of 25.5."]}, "run_times": {"this_property": ["r²SCAN single point with band energies, 5 runs (9 atoms, 240 k-points): from 10 s (bands at 128 k-points) to 26 s (bands at 853 k-points) on 16 vCPUs (AMD EPYC), summing to 92 s.", "BoltzTraP2, band interpolation and Boltzmann transport, 3 runs (9 atoms): from 3 s (4 bands, 128 irreducible k-points) to 4 s (5 bands, 853 irreducible k-points) on 4 vCPUs (AMD EPYC), summing to 11 s.", "Together these used 25 vCPU-minutes."]}}